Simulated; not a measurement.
{"formula": "Gd3RuO7", "space_group": "Cmcm", "property": "dielectric response", "method": {"name": "PBEsol+U (U = 3.5 eV on Ru) perturbation theory, at 0 K, in its magnetic order", "program": "dft", "known_error": "In our tests of PBEsol on magnetic insulators, nearly all with a U, the electronic permittivity was typically 17% above the measured one (17 crystals, whose mean errors ran from 5 to 40%), and the static one typically 15% off, mostly too high, and at worst by about 43% (19, many measured at room temperature), but no tested crystal had a moment on a 4d or 5d metal."}, "notes": ["The indices and the reflectance, at normal incidence, hold well below the gap and above the vibrations, and the polarisability is by Clausius and Mossotti's relation. A single permittivity is a mean over directions, and the single index and the reflectance follow from the mean electronic permittivity. The principal indices are listed lowest first, and the birefringence is their spread.", "Tensors have x along a and y in the plane of a and b, and a Born tensor is that of the atom at its site's listed position, with a row for each direction of the field. An element's sites are numbered in the structure's order.", "The listed frequencies are harmonic, at Γ and transverse, with each degenerate set given once, and a negative one is imaginary. Stability away from Γ wasn't calculated.", "The remaining notes are on the crystal's structure and ground state.", "r²SCAN can choose the wrong magnetic order, or give one to a crystal that really has none."], "caution": "Some of these results are doubtful; see the notes after them.", "values": {"static_permittivity": null, "electronic_permittivity": 7.02, "ionic_permittivity": null, "refractive_index": 2.65, "principal_refractive_indices": [2.597, 2.672, 2.678], "birefringence": 0.081, "reflectance_below_the_gap": 0.204, "electronic_polarisability_Å3_per_formula_unit": 22.5, "static_permittivity_tensor": null, "electronic_permittivity_tensor": [[7.17, 0, 0], [0, 6.74, 0], [0, 0, 7.14]], "born_charges_e": [{"site": "Gd1", "mean": 4.18, "tensor": [[3.32, 0, 0], [0, 4.6, -0.08], [0, 0.34, 4.63]]}, {"site": "Gd2", "mean": 4.34, "tensor": [[5.15, 0.13, 0], [-0.49, 3.98, 0], [0, 0, 3.88]]}, {"site": "Ru", "mean": 6.56, "tensor": [[6.05, 0, 0], [0, 6.35, 0.11], [0, -1.67, 7.29]]}, {"site": "O1", "mean": -2.83, "tensor": [[-1.76, 0, 0], [0, -1.19, 0], [0, 0, -5.53]]}, {"site": "O2", "mean": -2.89, "tensor": [[-2.92, -0.19, 0], [0.19, -3.16, 0], [0, 0, -2.6]]}, {"site": "O3", "mean": -2.7, "tensor": [[-3.02, 1.32, -0.13], [1.32, -2.85, 0.04], [-0.52, 0.25, -2.24]]}], "infrared_active_frequencies_cm-1": [-46, -42, 86, 104, 117, 142, 142, 152, 166, 182, 206, 260, 277, 291, 293, 303, 317, 345, 361, 380, 402, 414, 457, 486, 494, 511, 576, 576, 625], "permittivity_that_each_adds": null, "other_optical_frequencies_cm-1": [83, 92, 97, 108, 120, 131, 131, 163, 163, 177, 184, 235, 258, 271, 305, 318, 332, 342, 346, 355, 369, 371, 386, 402, 451, 457, 490, 517, 531, 581, 618, 632, 679, 773], "highest_polar_longitudinal_frequency_cm-1": 708}, "structure": {"cell": {"a": 10.631, "b": 7.301, "c": 7.422}, "sites": [["Gd", "4a", 0, 0, 0], ["Gd", "8g", 0.2235, 0.3006, 0.25], ["Ru", "4b", 0, 0.5, 0], ["O", "4c", 0, 0.4148, 0.25], ["O", "8g", 0.1322, 0.0249, 0.25], ["O", "16h", 0.1269, 0.3123, 0.5387]], "relaxed_in": "r²SCAN", "starting_structure": "a calculated one from the Materials Project"}, "ground_state": {"method": "r²SCAN", "program": "dft", "energy_above_hull_meV_per_atom": 0, "magnetic_order": "antiferromagnetic"}, "notes_on_the_results": {"notes": ["Perturbation theory here doesn't take r²SCAN with spin, so the crystal was relaxed again in PBEsol+U, with a U of 3.5 eV on Ru. These results are for that crystal, and the structure that is given is the one from which it began. The new cell is 2.1% smaller, and its gap on the k-mesh is 1.05 eV.", "The static permittivity is too unsure to count as a result. A vibration at Γ is imaginary, at 46i cm⁻¹, so in PBEsol+U the crystal would distort, unless zero-point motion or heat holds it. The ions' response holds only at a minimum. Moving the atoms along the vibration at 46i cm⁻¹ would lower the space group to Cmc2_1. From the electrons and the real vibrations alone, the static permittivity would be 25.2 along a, 26.1 along b and 24.5 along c, with a mean of 25.3.", "The lowest optical vibration's kinetic energy is 93% Gd, and the highest one's 100% O.", "By site, the lowest vibration's kinetic energy is 93% Gd1.", "With so narrow a gap the electronic permittivity can be far off.", "The structure's symmetry forbids piezoelectricity.", "The remaining notes are on the crystal's structure and ground state.", "Without a U, the gap in r²SCAN of a compound with moments on an open d shell can be several times too narrow.", "The ground state leaves out spin–orbit coupling, which is strong on Ru, and can change or remove the moments, and with them the order and any gap."]}, "run_times": {"this_property": ["PBEsol+U single point (44 atoms, 24 k-points, spin-polarised): 4.0 min on 4 vCPUs (Intel Xeon).", "PBEsol+U single point (44 atoms, 72 k-points, spin-polarised): 94 s on 16 vCPUs (Intel Xeon).", "PBEsol+U relaxation (44 atoms, 24 k-points, spin-polarised, 6 steps): 3.1 min on 16 vCPUs (Intel Xeon).", "PBEsol+U single point with band energies, 2 runs (44 atoms, 72 k-points, spin-polarised): 44 s (bands at 16 k-points) and 2.7 min (bands at 43 k-points) on 16 vCPUs (AMD EPYC).", "PBEsol+U DFPT Γ-point phonons, permittivity and Born charges with their ground state (44 atoms, 36 k-points, 144-point k-mesh for the field's response in a reduced basis, spin-polarised): 84 min on 32 vCPUs (AMD EPYC).", "Together these used 47 vCPU-hours."]}}